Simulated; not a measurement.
{"formula": "AlAsSe3", "space_group": "C2/m", "property": "phonon spectrum", "method": {"name": "harmonic phonons by finite displacements in r²SCAN+rVV10", "program": "The DFT code for the forces and phonopy 4.13 for the interpolation, with our own scripts for the force constants and sums", "known_error": "In our tests of r²SCAN on insulators without moments, the highest optical frequency at Γ, without any longitudinal shift, was typically 1.3% from the measured one (91 crystals) and the entropy at 298 K 1.2% (62), with nine in ten within about 6 and 4%, but one soft polar mode was 30% too low."}, "notes": ["The force constants are from frozen waves at 6 distinct wavevectors, on a superlattice that is at least 7 Å across.", "The LO–TO splitting is from Born charges and ε∞ found by perturbation theory with r²SCAN.", "The optical frequencies at Γ are without the shift of the longitudinal modes.", "The sums over the modes are given whether or not the crystal survives to each temperature, and leave out anharmonicity and thermal expansion.", "An instability between the calculated wavevectors could be missed, as could a weak one to a uniform strain.", "The Debye temperature is that of a Debye spectrum with the same mean frequency, and can lie far from the usual one, which rests on the sound waves.", "The dispersion's lines are in the reciprocal axes of the conventional cell, and run from Γ up to the wave that doubles the primitive cell. A point with * is interpolated, which is least sure for the lowest branches, and can make a real mode imaginary. At ζ = 0 the longitudinal modes have their shift for that direction. On a superlattice under 10 Å across, a low mode with * can be off by half or more, as one was in our test of HfVGe. Here the interpolation may well make the lowest modes too soft.", "Wavevectors q are in the reciprocal axes of the conventional cell."], "caution": "Some of these results are doubtful; see the notes after them.", "values": {"has_imaginary_modes": false, "highest_frequency_cm-1": 407, "optical_frequencies_at_gamma_cm-1": [40, 41, 42, 44, 52, 72, 77, 92, 98, 104, 105, 116, 165, 190, 206, 224, 224, 228, 232, 273, 278, 281, 297, 298, 334, 389, 397], "highest_longitudinal_frequency_at_gamma_cm-1": 406, "frequencies_at_zone_boundary_cm-1": {"q = (1, 0, 1/2)": [17, 19, 35, 36, 36, 43, 47, 53, 70, 77, 88, 98, 105, 110, 114, 163, 190, 207, 223, 225, 230, 245, 273, 278, 281, 297, 298, 340, 396, 398], "q = (1, 0, 0)": [18, 25, 30, 38, 39, 48, 51, 52, 70, 80, 87, 95, 105, 107, 116, 160, 195, 205, 223, 225, 228, 248, 273, 279, 281, 298, 299, 348, 395, 397], "q = (0, 0, 1/2)": [21, 24, 24, 29, 36, 38, 51, 56, 63, 80, 94, 94, 107, 109, 109, 161, 195, 205, 224, 224, 230, 234, 273, 279, 281, 296, 301, 348, 388, 407], "q = (1/2, 1/2, 0)": [55, 62, 62, 63, 93, 96, 100, 101, 108, 109, 122, 123, 142, 146, 163, 166, 188, 189, 209, 211, 243, 244, 248, 249, 280, 280, 297, 297, 374, 378], "q = (1/2, 1/2, 1/2)": [56, 60, 63, 64, 94, 94, 101, 104, 106, 109, 121, 122, 142, 146, 164, 165, 188, 189, 209, 211, 243, 245, 248, 249, 280, 280, 296, 298, 376, 376]}, "dispersion_cm-1": {"(ζ, 0, 0)": {"ζ = 0": [0, 0, 0, 40, 41, 42, 44, 52, 72, 77, 94, 98, 105, 105, 116, 165, 190, 206, 224, 224, 232, 244, 273, 278, 281, 297, 301, 360, 389, 398], "ζ = 1/2*": [16, 19, 29, 33, 39, 44, 47, 55, 68, 79, 92, 96, 106, 111, 111, 163, 192, 206, 224, 225, 229, 247, 273, 279, 281, 297, 300, 354, 392, 398], "ζ = 1": [18, 25, 30, 38, 39, 48, 51, 52, 70, 80, 87, 95, 105, 107, 116, 160, 195, 205, 223, 225, 228, 248, 273, 279, 281, 298, 299, 348, 395, 397]}, "(0, ζ, 0)": {"ζ = 0": [0, 0, 0, 40, 41, 42, 44, 52, 72, 77, 92, 98, 104, 105, 116, 165, 190, 206, 224, 228, 229, 232, 278, 281, 297, 298, 320, 334, 389, 397], "ζ = 1/2*": [54, 62, 62, 64, 93, 95, 103, 103, 107, 108, 121, 124, 141, 147, 163, 166, 188, 189, 209, 211, 243, 244, 248, 249, 280, 280, 296, 298, 374, 377], "ζ = 1": [18, 25, 30, 38, 39, 48, 51, 52, 70, 80, 87, 95, 105, 107, 116, 160, 195, 205, 223, 225, 228, 248, 273, 279, 281, 298, 299, 348, 395, 397]}, "(0, 0, ζ)": {"ζ = 0": [0, 0, 0, 40, 41, 42, 44, 52, 72, 77, 92, 98, 104, 105, 116, 165, 190, 206, 224, 224, 232, 232, 273, 278, 281, 297, 299, 347, 389, 406], "ζ = 1/4*": [11, 12, 23, 36, 37, 41, 46, 55, 68, 78, 93, 96, 106, 106, 114, 163, 193, 205, 224, 224, 231, 233, 273, 279, 281, 296, 300, 348, 389, 407], "ζ = 1/2": [21, 24, 24, 29, 36, 38, 51, 56, 63, 80, 94, 94, 107, 109, 109, 161, 195, 205, 224, 224, 230, 234, 273, 279, 281, 296, 301, 348, 388, 407]}}, "density_of_states": {"bin_width_cm-1": 25, "percent_of_modes": [3, 9, 8, 12, 9, 7, 6, 5, 7, 8, 5, 9, 3, 3, 3, 3, 0]}, "mean_frequency_cm-1": 174, "mean_frequency_by_element_cm-1": {"Al": 291, "As": 161, "Se": 139}, "debye_temperature_of_the_mean_frequency_K": 333, "widest_gap_cm-1": 8, "branch_groups": [{"branches": 28, "range_cm-1": [0, 360], "kinetic_energy_percent": {"Se": 63, "As": 21, "Al": 15}}, {"branches": 2, "range_cm-1": [368, 407], "kinetic_energy_percent": {"Al": 87, "Se": 12}}], "zero_point_energy_meV_per_atom": 32.3, "vibrational_free_energy_meV_per_atom": {"50 K": 31, "100 K": 25, "200 K": 3, "298 K": -30, "600 K": -172, "1000 K": -421}, "vibrational_entropy_J_per_K_mol_atoms": {"50 K": 6.4, "100 K": 14.6, "200 K": 27.5, "298 K": 36.4, "600 K": 53.2, "1000 K": 65.7}, "isochoric_heat_capacity_J_per_K_mol_atoms": {"50 K": 8.5, "100 K": 15.4, "200 K": 21.3, "298 K": 23.1, "600 K": 24.5, "1000 K": 24.8}, "isochoric_specific_heat_at_298_K_J_per_g_K": 0.341, "mean_on_site_force_constant_N_per_m": {"Al": 148, "As": 154, "Se": 120}, "rms_displacement_along_one_axis_at_298_K_Å": null, "rms_displacement_along_one_axis_at_0_K_Å": null, "rms_displacement_by_axis_at_298_K_Å": null}, "structure": {"cell": {"a": 17.169, "b": 3.52, "c": 10.096, "beta": 119.74}, "sites": [["Al", "4i", 0.1634, 0, 0.4056], ["As", "4i", 0.4473, 0, 0.2508], ["Se", "4i", 0.1409, 0, 0.9237], ["Se", "4i", 0.3017, 0, 0.3954], ["Se", "4i", 0.4249, 0, 0.7931]], "relaxed_in": "r²SCAN+rVV10", "starting_structure": "a calculated one from the Alexandria database"}, "ground_state": {"method": "r²SCAN+rVV10", "program": "dft", "energy_above_hull_meV_per_atom": 82, "magnetic_order": "none"}, "notes_on_the_results": {"notes": ["No mode is imaginary at the wavevectors that were calculated. Between them the interpolation dips to 17i cm⁻¹ in a few modes, which is probably its own error. Calculated directly at q = (1/6, 1/6, 0), where it gave 15i, the lowest mode is 20 cm⁻¹.", "The zone's boundary is listed only where a wave doubles the cell. The softest mode there has 80% of its kinetic energy on Se and 11% on Al.", "The displacements are unsettled and may be far off, and the sums at 50 to 200 K are less sure than the rest, since they rest on the longest waves, which the interpolation makes too soft.", "The remaining notes are on the crystal's structure and ground state.", "At its size, the gap in r²SCAN+rVV10 is typically 20 to 40% too narrow, by our tests, and can be under half the real one."]}, "run_times": {"this_property": ["r²SCAN+rVV10 single point, 99 runs: from 10 s (10 atoms, 112 k-points) to 93 s (60 atoms, 18 k-points) on 16 vCPUs (AMD EPYC), summing to 50 min.", "r²SCAN DFPT permittivity and Born charges with their ground state (10 atoms, 81 k-points, 648-point k-mesh for the density and further k-points of its own for the field's response): 2.8 min on 16 vCPUs (AMD EPYC).", "phonopy, phonon spectrum and thermal properties from given force constants (10 atoms): 4 s on 4 vCPUs (AMD EPYC).", "phonopy, phonon density of states from given force constants (10 atoms): 3 s on 4 vCPUs (AMD EPYC).", "phonopy, phonon dispersion from given force constants (10 atoms): 2 s on 4 vCPUs (AMD EPYC).", "Together these used 14 vCPU-hours."]}}